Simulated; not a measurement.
{"material": "monolayer GeSe on W(110)", "family": "contacts to monolayer semiconductors", "design": {"channel": "GeSe", "contact": "W", "face": null}, "system": "monolayer GeSe on W(110)", "channel": "GeSe", "contact": "W", "contact_structure": "bcc", "contact_face": "(110)", "method": "One unstrained sheet on a slab of the contact, relaxed in r²SCAN+rVV10 by our DFT code, with 0.1 eV of Gaussian smearing, from a structure that the learned potential PET-MAD had chosen and relaxed. The free sheet's HSE06 band edges, with spin–orbit shifts from r²SCAN in VASP, are placed by the electrostatic potential at the sheet's innermost atoms. The values are the cells' weighted mean.", "check_against_measurements": {"summary": "Against published spectra of 18 monolayers on clean conductors (such as those of Bruix et al.), hole barriers were 0.20 eV off (root mean square, and 0.64 at worst), and the change from one channel to another 0.13 eV off, while three monolayer transistors' electron barriers (Xing et al. and Liu et al.) were 0.16 to 0.63 eV under the calculated ones. The change from one contact to another is much less sure: in those spectra it was 0.23 eV off, no better than predicting no change (0.20), and in devices, mostly of thicker flakes that were calculated as one sheet, it was 0.34 eV off against 0.42, a gain that rests on one laboratory's series, with only 5 of 14 large calculated changes measured at half their size or more. One more measured contact gave no result, as its relaxation didn't settle. A later comparison, with one spectrum each of MoSSe, WSSe, PtTe₂, phosphorene, arsenene and PbI₂ (such as that of Sakano et al.), was worse: their hole barriers were 0.38 eV off (0.73 for phosphorene), and a change of channel 0.41 eV, against 0.73 for predicting none. Beyond those, only the dichalcogenides of Mo and W, PtSe₂, InSe and GaSe were compared. The other properties, the metallic compounds and most of the other contacts weren't.", "properties": {"electron barrier": {"bar": "missed, with an error of 0.23 eV in a change of contact in spectra, against 0.20 for predicting no change, though it met the bar in devices and, over all the spectra, for a change of channel", "least_change_taken_as_resolved": "0.45 eV"}, "hole barrier": {"bar": "missed, with an error of 0.23 eV in a change of contact in spectra, against 0.20 for predicting no change, though it met the bar in devices and, over all the spectra, for a change of channel", "least_change_taken_as_resolved": "0.45 eV"}}, "failed": {"a barrier's change between two contacts, against spectra": "an error in a change of 0.23 eV, against a bar of 0.40 and 0.20 for predicting no change, though it beat that against devices"}}, "limits": "This is an ideal, clean and static contact to an undoped sheet, unlike a metal that is evaporated straight onto one. The free sheet's edges are moved rigidly, which leaves out the contact's screening of the gap and the mixing of their states. Barriers read from transistors can be far lower. Only pure Fe, Co and Ni have spin, and no charge density wave is looked for, though a contact's free top layer can relax into one. The sheet can shift one thin slab's work function by up to about 0.3 eV.", "caution": "Some of these results are doubtful; see the notes after them.", "definitions": "The electron barrier is the sheet's conduction edge less the Fermi level, and the hole barrier the Fermi level less its valence edge. The spacing is between the two facing planes of atoms. The work of separation parts the two without letting either relax.", "free_sheet": {"structure": "puckered", "lattice_A": [3.768, 4.628], "ionisation_energy_eV": 5.114, "electron_affinity_eV": 3.244}, "values": {"electron_barrier_eV": 0.841, "hole_barrier_eV": 1.03, "work_function_of_slab_underside_eV": 5.002, "vacuum_level_change_on_adding_sheet_eV": -0.405, "rigid_work_of_separation_J_per_m2": 3.865, "spacing_between_outer_planes_A": 2.165}, "cells": [{"contact_thickness": "4 planes", "contact_strains": [0.0115, -0.024], "area_A2": 104.64, "weight": 0.5, "values": {"electron_barrier_eV": 0.68, "hole_barrier_eV": 1.191, "work_function_of_slab_underside_eV": 5.024, "vacuum_level_change_on_adding_sheet_eV": -0.714, "rigid_work_of_separation_J_per_m2": 3.282, "spacing_between_outer_planes_A": 2.245}, "largest_force_eV_per_A": 0.03, "structure_from_learned_potential": {"cell_A": [[0.0, 9.256, 0.0], [-11.305, -4.628, 0.0], [0.0, 0.0, 26.352]], "symbols": ["Ge", "Ge", "Se", "Se", "Ge", "Ge", "Se", "Se", "Ge", "Ge", "Se", "Se", "Ge", "Ge", "Se", "Se", "Ge", "Ge", "Se", "Se", "Ge", "Ge", "Se", "Se", "W", "W", "W", "W", "W", "W", "W", "W", "W", "W", "W", "W", "W", "W", "W", "W", "W", "W", "W", "W", "W", "W", "W", "W", "W", "W", "W", "W", "W", "W", "W", "W", "W", "W", "W", "W", "W", "W", "W", "W", "W", "W", "W", "W", "W", "W", "W", "W", "W", "W", "W", "W", "W", "W", "W", "W", "W", "W", "W", "W"], "positions_A": [[-11.845, 3.166, 15.826], [-10.135, 6.251, 18.394], [-11.759, 4.692, 19.352], [-10.593, 6.077, 15.652], [-12.08, 9.158, 15.695], [-9.918, 11.096, 18.299], [-11.79, 9.285, 18.086], [-9.435, 10.735, 15.607], [-7.85, 3.845, 15.816], [-6.107, 6.16, 18.259], [-8.14, 4.54, 18.175], [-6.075, 6.214, 15.643], [-8.525, 7.823, 15.78], [-6.214, 10.941, 18.932], [-8.15, 9.529, 19.007], [-5.959, 11.477, 15.983], [-3.278, 3.699, 15.863], [-2.4, 6.35, 18.467], [-4.163, 4.569, 18.249], [-3.042, 7.149, 15.998], [-4.21, 9.349, 16.176], [-2.466, 10.751, 19.196], [-4.485, 9.081, 18.776], [-2.285, 10.818, 16.577], [-2.234, 7.728, 13.614], [-0.0, 6.137, 13.763], [-4.438, 6.197, 13.742], [-2.291, 4.613, 13.592], [0.012, 3.048, 13.722], [-6.803, 4.708, 13.643], [-4.558, 3.074, 13.71], [-2.344, 1.53, 13.707], [-0.036, -0.009, 13.671], [-9.05, 3.087, 13.638], [-6.782, 1.551, 13.637], [-4.555, 0.004, 13.582], [-8.986, -0.011, 13.63], [-6.794, -1.541, 13.684], [-9.037, -3.094, 13.615], [-2.261, 0.0, 11.423], [0.0, 7.713, 11.423], [-4.522, -1.543, 11.423], [-2.261, 6.17, 11.423], [-11.305, 0.0, 11.423], [-6.783, 6.17, 11.423], [-4.522, 4.628, 11.423], [-2.261, 3.085, 11.423], [0.0, 1.543, 11.423], [-9.044, 4.628, 11.423], [-6.783, 3.085, 11.423], [-4.522, 1.543, 11.423], [-9.044, 1.543, 11.423], [-6.783, 0.0, 11.423], [-9.044, -1.543, 11.423], [-2.261, 1.543, 9.175], [-11.305, -4.628, 9.175], [-4.522, 0.0, 9.175], [-2.261, 7.713, 9.175], [-11.305, 1.543, 9.175], [-6.783, -1.543, 9.175], [-4.522, 6.17, 9.175], [-2.261, 4.628, 9.175], [-11.305, -1.543, 9.175], [-9.044, -3.085, 9.175], [-6.783, 4.628, 9.175], [-4.522, 3.085, 9.175], [-9.044, 3.085, 9.175], [-6.783, 1.543, 9.175], [-9.044, 0.0, 9.175], [-2.261, 3.085, 7.0], [-11.305, -3.085, 7.0], [-4.522, 1.543, 7.0], [-2.261, 0.0, 7.0], [0.0, 7.713, 7.0], [-6.783, 0.0, 7.0], [-4.522, -1.543, 7.0], [-2.261, 6.17, 7.0], [-11.305, 0.0, 7.0], [-9.044, -1.543, 7.0], [-6.783, 6.17, 7.0], [-4.522, 4.628, 7.0], [-9.044, 4.628, 7.0], [-6.783, 3.085, 7.0], [-9.044, 1.543, 7.0]]}, "structure_after_dft": {"cell_A": [[0.0, 9.256, 0.0], [-11.305, -4.628, 0.0], [0.0, 0.0, 26.352]], "symbols": ["Ge", "Ge", "Se", "Se", "Ge", "Ge", "Se", "Se", "Ge", "Ge", "Se", "Se", "Ge", "Ge", "Se", "Se", "Ge", "Ge", "Se", "Se", "Ge", "Ge", "Se", "Se", "W", "W", "W", "W", "W", "W", "W", "W", "W", "W", "W", "W", "W", "W", "W", "W", "W", "W", "W", "W", "W", "W", "W", "W", "W", "W", "W", "W", "W", "W", "W", "W", "W", "W", "W", "W", "W", "W", "W", "W", "W", "W", "W", "W", "W", "W", "W", "W", "W", "W", "W", "W", "W", "W", "W", "W", "W", "W", "W", "W"], "positions_A": [[-11.808, 3.192, 15.84], [-10.199, 6.144, 18.471], [-11.802, 4.552, 19.354], [-10.552, 6.076, 15.616], [-12.055, 9.138, 15.656], [-9.874, 11.05, 18.333], [-11.789, 9.251, 18.061], [-9.42, 10.749, 15.605], [-7.792, 3.783, 15.817], [-6.16, 6.118, 18.293], [-8.179, 4.479, 18.19], [-6.093, 6.238, 15.64], [-8.465, 7.819, 15.813], [-6.163, 10.869, 18.916], [-8.09, 9.423, 18.828], [-5.956, 11.43, 16.012], [-3.211, 3.587, 15.853], [-2.437, 6.256, 18.518], [-4.214, 4.498, 18.222], [-3.013, 7.061, 16.067], [-4.044, 9.282, 16.113], [-2.517, 10.666, 19.282], [-4.462, 9.037, 18.898], [-2.204, 10.765, 16.693], [-2.244, 7.721, 13.633], [-0.013, 6.149, 13.729], [-4.438, 6.21, 13.719], [-2.313, 4.617, 13.588], [0.008, 3.039, 13.695], [-6.78, 4.7, 13.662], [-4.553, 3.064, 13.705], [-2.314, 1.524, 13.663], [-0.017, -0.003, 13.65], [-9.05, 3.093, 13.613], [-6.771, 1.54, 13.627], [-4.532, 0.019, 13.583], [-8.985, -0.016, 13.643], [-6.765, -1.535, 13.649], [-9.029, -3.086, 13.567], [-2.261, 0.0, 11.427], [0.0, 7.713, 11.427], [-4.522, -1.543, 11.427], [-2.261, 6.17, 11.427], [-11.305, 0.0, 11.427], [-6.783, 6.17, 11.427], [-4.522, 4.628, 11.427], [-2.261, 3.085, 11.427], [0.0, 1.543, 11.427], [-9.044, 4.628, 11.427], [-6.783, 3.085, 11.427], [-4.522, 1.543, 11.427], [-9.044, 1.543, 11.427], [-6.783, 0.0, 11.427], [-9.044, -1.543, 11.427], [-2.261, 1.543, 9.18], [-11.305, -4.628, 9.18], [-4.522, 0.0, 9.18], [-2.261, 7.713, 9.18], [-11.305, 1.543, 9.18], [-6.783, -1.543, 9.18], [-4.522, 6.17, 9.18], [-2.261, 4.628, 9.18], [-11.305, -1.543, 9.18], [-9.044, -3.085, 9.18], [-6.783, 4.628, 9.18], [-4.522, 3.085, 9.18], [-9.044, 3.085, 9.18], [-6.783, 1.543, 9.18], [-9.044, 0.0, 9.18], [-2.261, 3.085, 7.005], [-11.305, -3.085, 7.005], [-4.522, 1.543, 7.005], [-2.261, 0.0, 7.005], [0.0, 7.713, 7.005], [-6.783, 0.0, 7.005], [-4.522, -1.543, 7.005], [-2.261, 6.17, 7.005], [-11.305, 0.0, 7.005], [-9.044, -1.543, 7.005], [-6.783, 6.17, 7.005], [-4.522, 4.628, 7.005], [-9.044, 4.628, 7.005], [-6.783, 3.085, 7.005], [-9.044, 1.543, 7.005]]}}, {"contact_thickness": "5 planes", "contact_strains": [0.0115, -0.024], "area_A2": 104.64, "weight": 0.5, "values": {"electron_barrier_eV": 1.001, "hole_barrier_eV": 0.869, "work_function_of_slab_underside_eV": 4.98, "vacuum_level_change_on_adding_sheet_eV": -0.095, "rigid_work_of_separation_J_per_m2": 4.449, "spacing_between_outer_planes_A": 2.086}, "largest_force_eV_per_A": 0.032, "structure_from_learned_potential": {"cell_A": [[0.0, 9.256, 0.0], [-11.305, -4.628, 0.0], [0.0, 0.0, 28.723]], "symbols": ["Ge", "Ge", "Se", "Se", "Ge", "Ge", "Se", "Se", "Ge", "Ge", "Se", "Se", "Ge", "Ge", "Se", "Se", "Ge", "Ge", "Se", "Se", "Ge", "Ge", "Se", "Se", "W", "W", "W", "W", "W", "W", "W", "W", "W", "W", "W", "W", "W", "W", "W", "W", "W", "W", "W", "W", "W", "W", "W", "W", "W", "W", "W", "W", "W", "W", "W", "W", "W", "W", "W", "W", "W", "W", "W", "W", "W", "W", "W", "W", "W", "W", "W", "W", "W", "W", "W", "W", "W", "W", "W", "W", "W", "W", "W", "W", "W", "W", "W", "W", "W", "W", "W", "W", "W", "W", "W", "W", "W", "W", "W"], "positions_A": [[-12.106, 3.504, 18.237], [-10.227, 6.434, 20.54], [-12.064, 5.096, 21.52], [-10.654, 6.001, 17.911], [-11.852, 9.085, 18.011], [-9.975, 11.244, 20.689], [-12.04, 9.534, 20.354], [-9.618, 10.83, 17.947], [-7.84, 3.78, 18.126], [-6.139, 7.242, 20.594], [-8.37, 4.645, 20.344], [-6.064, 6.076, 17.912], [-8.438, 7.972, 18.176], [-6.178, 11.105, 21.368], [-8.17, 9.73, 21.349], [-6.033, 11.367, 18.373], [-2.962, 3.18, 18.099], [-2.599, 6.767, 20.624], [-4.499, 5.367, 21.111], [-3.003, 6.327, 17.888], [-5.849, 8.877, 18.225], [-2.773, 10.995, 21.041], [-4.54, 9.264, 21.723], [-2.871, 9.757, 18.091], [-2.217, 7.727, 15.951], [0.021, 6.136, 15.968], [-4.519, 6.2, 15.931], [-2.294, 4.67, 15.976], [-0.016, 3.008, 16.002], [-6.792, 4.656, 15.921], [-4.537, 3.092, 15.959], [-2.284, 1.561, 15.892], [0.005, -0.036, 15.889], [-9.037, 3.064, 15.916], [-6.727, 1.539, 15.916], [-4.514, -0.051, 15.979], [-9.001, 0.02, 15.938], [-6.764, -1.539, 15.918], [-9.038, -3.082, 15.938], [-2.261, 0.0, 13.695], [0.0, 7.713, 13.695], [-4.522, -1.543, 13.695], [-2.261, 6.17, 13.695], [-11.305, 0.0, 13.695], [-6.783, 6.17, 13.695], [-4.522, 4.628, 13.695], [-2.261, 3.085, 13.695], [0.0, 1.543, 13.695], [-9.044, 4.628, 13.695], [-6.783, 3.085, 13.695], [-4.522, 1.543, 13.695], [-9.044, 1.543, 13.695], [-6.783, 0.0, 13.695], [-9.044, -1.543, 13.695], [-2.261, 1.543, 11.433], [-11.305, -4.628, 11.433], [-4.522, 0.0, 11.433], [-2.261, 7.713, 11.433], [-11.305, 1.543, 11.433], [-6.783, -1.543, 11.433], [-4.522, 6.17, 11.433], [-2.261, 4.628, 11.433], [-11.305, -1.543, 11.433], [-9.044, -3.085, 11.433], [-6.783, 4.628, 11.433], [-4.522, 3.085, 11.433], [-9.044, 3.085, 11.433], [-6.783, 1.543, 11.433], [-9.044, 0.0, 11.433], [-2.261, 3.085, 9.174], [-11.305, -3.085, 9.174], [-4.522, 1.543, 9.174], [-2.261, 0.0, 9.174], [0.0, 7.713, 9.174], [-6.783, 0.0, 9.174], [-4.522, -1.543, 9.174], [-2.261, 6.17, 9.174], [-11.305, 0.0, 9.174], [-9.044, -1.543, 9.174], [-6.783, 6.17, 9.174], [-4.522, 4.628, 9.174], [-9.044, 4.628, 9.174], [-6.783, 3.085, 9.174], [-9.044, 1.543, 9.174], [-2.261, 4.628, 7.0], [0.0, 3.085, 7.0], [-4.522, 3.085, 7.0], [-2.261, 1.543, 7.0], [-11.305, -4.628, 7.0], [-6.783, 1.543, 7.0], [-4.522, 0.0, 7.0], [-2.261, 7.713, 7.0], [0.0, 6.17, 7.0], [-9.044, 0.0, 7.0], [-6.783, -1.543, 7.0], [-4.522, 6.17, 7.0], [-9.044, -3.085, 7.0], [-6.783, 4.628, 7.0], [-9.044, 3.085, 7.0]]}, "structure_after_dft": {"cell_A": [[0.0, 9.256, 0.0], [-11.305, -4.628, 0.0], [0.0, 0.0, 28.723]], "symbols": ["Ge", "Ge", "Se", "Se", "Ge", "Ge", "Se", "Se", "Ge", "Ge", "Se", "Se", "Ge", "Ge", "Se", "Se", "Ge", "Ge", "Se", "Se", "Ge", "Ge", "Se", "Se", "W", "W", "W", "W", "W", "W", "W", "W", "W", "W", "W", "W", "W", "W", "W", "W", "W", "W", "W", "W", "W", "W", "W", "W", "W", "W", "W", "W", "W", "W", "W", "W", "W", "W", "W", "W", "W", "W", "W", "W", "W", "W", "W", "W", "W", "W", "W", "W", "W", "W", "W", "W", "W", "W", "W", "W", "W", "W", "W", "W", "W", "W", "W", "W", "W", "W", "W", "W", "W", "W", "W", "W", "W", "W", "W"], "positions_A": [[-11.016, 2.953, 18.012], [-10.335, 6.868, 20.579], [-12.397, 5.758, 21.111], [-10.647, 6.107, 17.904], [-11.425, 9.407, 17.882], [-10.236, 12.172, 20.742], [-11.886, 9.405, 20.258], [-8.404, 10.551, 17.966], [-7.825, 3.993, 18.161], [-5.874, 8.185, 20.849], [-8.568, 4.78, 20.345], [-6.125, 6.136, 17.947], [-8.375, 7.758, 18.167], [-6.499, 11.811, 21.628], [-8.477, 10.468, 21.349], [-5.555, 11.956, 18.254], [-2.442, 2.998, 17.928], [-2.053, 7.174, 20.414], [-4.055, 6.46, 21.383], [-2.968, 6.144, 17.887], [-5.873, 9.173, 18.211], [-2.559, 12.299, 20.53], [-4.777, 10.121, 21.78], [-2.94, 9.348, 17.922], [-2.25, 7.731, 16.047], [0.012, 6.18, 15.818], [-4.554, 6.196, 15.928], [-2.273, 4.664, 15.959], [-0.05, 3.039, 16.006], [-6.789, 4.678, 15.864], [-4.491, 3.1, 15.914], [-2.297, 1.493, 15.882], [0.036, -0.017, 15.946], [-9.023, 3.082, 15.992], [-6.716, 1.57, 16.019], [-4.578, -0.004, 15.898], [-9.083, -0.006, 15.919], [-6.804, -1.529, 15.938], [-9.046, -3.075, 15.885], [-2.261, 0.0, 13.696], [0.0, 7.713, 13.696], [-4.522, -1.543, 13.696], [-2.261, 6.17, 13.696], [-11.305, 0.0, 13.696], [-6.783, 6.17, 13.696], [-4.522, 4.628, 13.696], [-2.261, 3.085, 13.696], [0.0, 1.543, 13.696], [-9.044, 4.628, 13.696], [-6.783, 3.085, 13.696], [-4.522, 1.543, 13.696], [-9.044, 1.543, 13.696], [-6.783, 0.0, 13.696], [-9.044, -1.543, 13.696], [-2.261, 1.543, 11.457], [-11.305, -4.628, 11.457], [-4.522, 0.0, 11.457], [-2.261, 7.713, 11.457], [-11.305, 1.543, 11.457], [-6.783, -1.543, 11.457], [-4.522, 6.17, 11.457], [-2.261, 4.628, 11.457], [-11.305, -1.543, 11.457], [-9.044, -3.085, 11.457], [-6.783, 4.628, 11.457], [-4.522, 3.085, 11.457], [-9.044, 3.085, 11.457], [-6.783, 1.543, 11.457], [-9.044, 0.0, 11.457], [-2.261, 3.085, 9.203], [-11.305, -3.085, 9.203], [-4.522, 1.543, 9.203], [-2.261, 0.0, 9.203], [0.0, 7.713, 9.203], [-6.783, 0.0, 9.203], [-4.522, -1.543, 9.203], [-2.261, 6.17, 9.203], [-11.305, 0.0, 9.203], [-9.044, -1.543, 9.203], [-6.783, 6.17, 9.203], [-4.522, 4.628, 9.203], [-9.044, 4.628, 9.203], [-6.783, 3.085, 9.203], [-9.044, 1.543, 9.203], [-2.261, 4.628, 7.027], [0.0, 3.085, 7.027], [-4.522, 3.085, 7.027], [-2.261, 1.543, 7.027], [-11.305, -4.628, 7.027], [-6.783, 1.543, 7.027], [-4.522, 0.0, 7.027], [-2.261, 7.713, 7.027], [0.0, 6.17, 7.027], [-9.044, 0.0, 7.027], [-6.783, -1.543, 7.027], [-4.522, 6.17, 7.027], [-9.044, -3.085, 7.027], [-6.783, 4.628, 7.027], [-9.044, 3.085, 7.027]]}}], "notes_on_the_results": {"notes": ["in the first cell, the atoms of the sheet's lowest plane lie from 1.96 to 3.04 Å over the contact's top plane, and the barriers are means over places that differ by up to 0.78 eV", "a bond in the sheet has changed by over 10%, so the barriers only say where the free sheet's edges would lie"]}, "run_times": ["starting structure from the learned potential PET-MAD, 2 runs (84 to 99 atoms): 62 to 97 s each on 16 vCPUs (AMD EPYC, Intel Xeon).", "r²SCAN+rVV10 relaxation in our DFT code (84 atoms): 592 s on 16 vCPUs (AMD EPYC).", "r²SCAN+rVV10 single point in our DFT code, 2 runs (84 to 99 atoms): 124 to 331 s each on 60 vCPUs (AMD EPYC, Intel Xeon).", "r²SCAN+rVV10 single points on the whole and its two parts in our DFT code (84 atoms): 420 s on 16 vCPUs (AMD EPYC).", "r²SCAN+rVV10 relaxation in our DFT code, 2 runs (99 atoms): 639 to 1,611 s each on 60 vCPUs (AMD EPYC).", "r²SCAN+rVV10 single points on the whole and its two parts in our DFT code (99 atoms): 180 s on 60 vCPUs (AMD EPYC)."]}